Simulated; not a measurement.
{"formula": "AgHg2GaSe4", "space_group": "I-42m", "property": "orbital make-up of the electronic states", "method": {"name": "r²SCAN+rVV10, with Löwdin's projections of the states", "program": "our DFT code", "known_error": "In our tests on 61 crystals, our DFT code and VASP agreed within 0.05 eV on a centre and 1 point on a share nine times in ten, but another choice of orbitals often changes a share by 10 to 60% of itself, and typically moves a centre by 0.1 eV, or by 0.3 for an early metal's d and 0.7 for a metal's p."}, "notes": ["Our DFT code projects the states on free atoms' orbitals, made orthogonal by Löwdin's method, and our own script averages over energy, so counts and shares are approximate.", "A shell's centre is the mean energy of the middle 80% of its filled states, over all its element's atoms, and its marks are the means around their 10% and 90% points. Its count includes its share of the bonds, so a formally empty shell has one too.", "Energies are from the Fermi level, and states are counted down to −12 eV, or −17 for Hg 5d, Ga 4s, Ga 4p and Se 4p. A shell may have gaps between its marks, so its centre is a mean and needn't be a level. Weight in a distant band can pull a mark far out, and the centre too.", "Densities of states are of both spins, and are converged to about 5%, except beside narrow peaks and in dips. Those at the Fermi level are averaged over about 0.1 eV, so beside a steep edge they take in its tail.", "The rest of the states lies in shells that aren't named, such as most elements' outer s, or in no orbital, as between the atoms. Most metals' empty p shells aren't projected on, so their neighbours' counts and shares take in part of that weight.", "These states are calculated without spin–orbit coupling, which would split Hg 5d and Se 4p.", "The remaining notes are on the crystal's structure and ground state.", "r²SCAN+rVV10 puts Cu's and Ag's filled d levels too high, so such a compound's gap is typically 0.6 to 1.1 eV too narrow, and can close."], "values": {"filled_shells": {"Ag 4d": {"electrons_per_atom": 9.8, "centre_eV": -3.23, "lower_mark_eV": -4.2, "upper_mark_eV": -1.4}, "Hg 5d": {"electrons_per_atom": 10.0, "centre_eV": -6.74, "lower_mark_eV": -7.1, "upper_mark_eV": -5.4}, "Ga 4s": {"electrons_per_atom": 1.0, "centre_eV": -7.79, "lower_mark_eV": -13.8, "upper_mark_eV": -4.2}, "Ga 4p": {"electrons_per_atom": 1.7, "centre_eV": null, "lower_mark_eV": null, "upper_mark_eV": -1.9}, "Se 4p": {"electrons_per_atom": 4.8, "centre_eV": -2.79, "lower_mark_eV": -6.2, "upper_mark_eV": -0.7}}, "states_at_the_fermi_level_per_eV_per_atom": 0.002, "mean_states_per_eV_per_atom_in_ranges_from_the_fermi_level": {"−1.5 to 0 eV": 0.61, "−0.3 to 0 eV": 0.19, "0 to 0.3 eV": 0.0, "0 to 1.5 eV": 0.017}, "shares_at_the_fermi_level_percent": {"Se 4p": 77, "Ag 4d": 15, "Hg 5d": 5, "Ga 4p": 1, "the rest": 3}, "states_at_the_fermi_level_per_eV_per_atom_of_its_element": {"Ag 4d": 0.002, "Hg 5d": 0.0, "Ga 4s": 0.0, "Ga 4p": 0.0, "Se 4p": 0.003}}, "structure": {"cell": {"a": 6.063, "c": 11.613}, "sites": [["Ag", "2a", 0, 0, 0], ["Hg", "4d", 0, 0.5, 0.25], ["Ga", "2b", 0, 0, 0.5], ["Se", "8i", 0.2346, 0.2346, 0.3849]], "relaxed_in": "r²SCAN+rVV10", "starting_structure": "a calculated one, made by putting other elements into a structure from the Materials Project or the Crystallography Open Database and relaxing it with the learned potential PET-OMat"}, "ground_state": {"method": "r²SCAN+rVV10", "program": "our DFT code", "energy_above_hull_meV_per_atom": 14, "magnetic_order": "none"}, "notes_on_the_results": {"notes": ["Part of Ga 4p lies far down, among the s bands, which pull its lower mark down to −13.1 eV, and can pull its centre too, which comes out at −6.26 eV, so neither is given as a value.", "Within 1.5 eV of the Fermi level the density of states, per eV and atom and averaged over about 0.1 eV, is highest (1.08) at −1.35 eV. Unaveraged, it is under 0.002, as in a gap or a very light band, from about −0.02 to +0.43 eV."]}, "run_times": {"this_property": ["Our DFT code, r²SCAN+rVV10 single point with density of states (8 atoms, 7×7×7 k-mesh, 12×12×12 k-mesh for the density of states): 30 s on 16 vCPUs (AMD EPYC)."]}}